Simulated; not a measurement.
{"material": "amorphous Si₇₂B₁₄Mg₁₄ oxide", "family": "silicate glasses and oxynitrides", "design": {"base": "Si", "second": "B", "second_percent": 14, "third": "Mg", "third_percent": 14, "fourth": null, "fourth_percent": 0, "nitrogen": 0}, "nominal_atomic_percent": {"B": 5.02, "Mg": 5.02, "O": 64.16, "Si": 25.81}, "method": "One cell of this glass, which learned potentials quenched from the melt and DFT then relaxed. One cell's values scatter about the glass's. Springs kept the hot anions from pairing. So fast a quench leaves more disorder than a real glass has, and the composition may really crystallise or unmix. VASP then calculated the cells in r²SCAN+rVV10 at one k-point, without spin. A cell counts as relaxed if no force is over 0.15 eV/Å. A learned potential proposes how the ions follow a strain or a field, and directions in which it slides are pinned. That can leave one cell's modulus a fifth too high. The moduli are Voigt's averages, an upper bound. Neighbours are counted within 1.32 times the cation's usual distance to its three nearest anions, and their means are over the cations. The mean bond length averages each kind of bond's median. The formation energy is from the elements' crystals and molecules, whose runs had their own cutoff and k-meshes, with no correction. The electrons' responses are plain r²SCAN's. The spectrum is of independent electrons on a finer mesh, with the empty bands raised by HSE06's shift. Tauc's line is fitted where α is 30,000 to 200,000 per cm, and no gap is given where it ends well below the cells' lowest transitions. The index is at 633 nm, from ε∞ in a finite field, with that spectrum's dispersion.", "check_against_measurements": {"summary": "Against measurements on dense films and bulk glasses of oxides and oxynitrides, this method's mean error, and its root-mean-square error in a change, were: density 1% low and 5% (45 cases); Young's modulus 18% low and 21% (29 cases); index 1% high and 3% (34 cases); dielectric constant κ 3% low and 37% (76 cases); Tauc gap 13% low and 23% (31 cases, and 1 with no value). Over amorphous materials of all sorts, they were 1% high and 2% for 50 bond lengths, and 1% high and 13% for 53 coordination numbers. No formation energy or thermal conductivity was compared.", "properties": {"density": {"bar": "met", "least_change_taken_as_resolved": "12%"}, "Young's modulus": {"bar": "missed, with an error in a change of 21% (23% among films), against a bar of 11% and 64% for predicting no change", "least_change_taken_as_resolved": "26%"}, "refractive index": {"bar": "missed, with an error in a change of 4.1% among films, against a bar of 3.5% and 19% for predicting no change", "least_change_taken_as_resolved": "7%"}, "dielectric constant κ": {"bar": "missed, with an error in a change of 37% (45% among films), against a bar of 15% and 90% for predicting no change", "least_change_taken_as_resolved": "57%"}, "Tauc gap": {"bar": "missed, with an error in a change of 23%, against a bar of 9% and 39% for predicting no change", "least_change_taken_as_resolved": "26%"}, "mean bond length": {"bar": "missed, with an error in a change of 2.7% among films, against a bar of 2% and 22% for predicting no change", "least_change_taken_as_resolved": "4%"}, "mean coordination number": {"bar": "missed, with an error in a change of 13% (15% among films), against a bar of 10% and 69% for predicting no change", "least_change_taken_as_resolved": "17%"}}}, "atoms_in_the_cell": {"B": 4, "Mg": 5, "O": 63, "Si": 26}, "density_g_per_cm3": 2.338, "youngs_modulus_gpa": 61.466, "mean_coordination": 3.971, "mean_bond_length_angstrom": 1.669, "formation_energy_ev_per_atom": -2.898, "static_dielectric_constant": 4.743, "refractive_index": 1.499, "tauc_gap_ev": 6.739, "bulk_modulus_gpa": 41.046, "shear_modulus_gpa": 24.578, "electronic_dielectric_constant": 2.221, "hse06_gap_between_levels_at_gamma_ev": 5.514, "failures": [], "structure_from_the_learned_potential": {"cubic_cell_side_angstrom": 11.069, "positions_angstrom": {"B": [[8.54, 9.477, 10.378], [6.621, 3.306, 8.32], [6.291, 6.892, 7.027], [6.152, 2.274, 10.29]], "Mg": [[5.6, 3.383, 1.866], [6.544, 0.359, 6.271], [7.136, 7.99, 0.377], [4.747, 9.053, 4.317], [4.079, 6.348, 4.902]], "O": [[7.134, 10.09, 7.363], [1.493, 3.01, 8.65], [3.675, 0.069, 2.126], [5.945, 2.174, 0.493], [2.879, 5.017, 4.266], [8.244, 9.864, 0.715], [9.96, 6.008, 5.742], [1.854, 6.721, 2.559], [1.581, 9.22, 1.747], [1.315, 0.398, 3.051], [5.666, 1.761, 3.21], [11.059, 10.402, 5.112], [2.684, 10.414, 6.598], [5.443, 3.56, 7.683], [0.874, 6.021, 8.435], [1.635, 4.243, 1.896], [4.941, 7.339, 3.45], [5.789, 5.004, 2.674], [3.821, 4.424, 0.397], [2.334, 2.034, 6.485], [9.741, 1.848, 6.73], [9.785, 0.905, 0.615], [0.581, 0.758, 9.764], [5.096, 6.716, 0.631], [0.664, 4.035, 6.239], [0.241, 4.991, 3.814], [9.59, 8.476, 5.988], [4.69, 0.85, 7.011], [3.135, 0.943, 9.166], [2.559, 8.172, 8.217], [6.745, 3.386, 9.676], [7.163, 7.28, 2.058], [9.37, 6.74, 8.088], [2.126, 2.391, 0.054], [9.922, 4.17, 8.252], [1.185, 8.278, 6.127], [0.046, 8.16, 3.776], [9.319, 3.711, 5.012], [0.534, 8.057, 9.997], [8.974, 8.072, 10.515], [3.096, 4.549, 7.231], [7.721, 1.464, 4.967], [5.798, 1.282, 9.346], [7.672, 2.962, 7.53], [6.151, 10.596, 4.44], [9.331, 1.87, 9.33], [3.643, 1.057, 4.585], [10.241, 1.544, 4.09], [7.13, 9.26, 9.888], [7.825, 0.679, 2.436], [4.876, 9.968, 8.782], [9.994, 10.407, 2.7], [3.912, 8.11, 5.931], [5.294, 5.934, 6.696], [4.685, 5.531, 9.259], [7.445, 6.871, 6.298], [9.415, 10.319, 9.676], [2.676, 6.62, 10.376], [2.926, 9.491, 3.966], [10.703, 7.479, 1.345], [6.056, 7.729, 8.056], [3.632, 2.676, 2.258], [10.219, 5.831, 10.362]], "Si": [[2.733, 3.432, 1.104], [10.066, 0.66, 10.101], [4.072, 5.88, 10.737], [10.629, 4.667, 5.208], [1.828, 1.775, 9.66], [5.788, 6.542, 2.312], [10.949, 0.148, 3.729], [2.642, 8.753, 6.671], [2.388, 10.254, 2.714], [8.969, 10.978, 1.597], [4.07, 1.333, 3.055], [9.25, 2.124, 5.202], [6.356, 9.292, 8.464], [9.223, 2.735, 8.004], [10.375, 5.639, 8.756], [4.592, 0.481, 8.674], [3.257, 0.778, 6.127], [11.011, 8.787, 5.251], [9.05, 7.059, 6.535], [4.567, 4.91, 7.783], [1.7, 7.236, 9.214], [1.729, 5.231, 3.207], [6.866, 0.752, 3.688], [0.801, 7.914, 2.367], [10.391, 7.385, 10.857], [1.881, 3.453, 7.121]]}}, "structure_relaxed_by_dft": {"cubic_cell_side_angstrom": 11.056, "positions_angstrom": {"B": [[8.523, 9.453, 10.365], [6.599, 3.295, 8.315], [6.276, 6.891, 7.012], [6.151, 2.259, 10.288]], "Mg": [[5.622, 3.361, 1.872], [6.547, 0.385, 6.279], [7.119, 7.992, 0.386], [4.743, 9.045, 4.32], [4.081, 6.339, 4.891]], "O": [[7.117, 10.076, 7.352], [1.476, 3.01, 8.639], [3.689, 0.063, 2.118], [5.958, 2.135, 0.508], [2.884, 5.001, 4.26], [8.233, 9.836, 0.722], [9.949, 6.013, 5.741], [1.865, 6.713, 2.553], [1.585, 9.207, 1.741], [1.324, 0.409, 3.029], [5.667, 1.762, 3.215], [0.015, 10.401, 5.101], [2.682, 10.405, 6.596], [5.42, 3.554, 7.678], [0.868, 6.017, 8.421], [1.637, 4.235, 1.891], [4.935, 7.338, 3.443], [5.777, 4.994, 2.671], [3.818, 4.421, 0.382], [2.327, 2.037, 6.474], [9.739, 1.846, 6.718], [9.772, 0.894, 0.615], [0.577, 0.747, 9.751], [5.099, 6.71, 0.628], [0.648, 4.029, 6.226], [0.241, 4.999, 3.804], [9.589, 8.482, 5.99], [4.685, 0.852, 7.0], [3.127, 0.951, 9.147], [2.557, 8.167, 8.217], [6.727, 3.382, 9.674], [7.173, 7.264, 2.064], [9.343, 6.732, 8.08], [2.126, 2.385, 0.052], [9.899, 4.167, 8.236], [1.191, 8.261, 6.126], [0.056, 8.151, 3.779], [9.296, 3.716, 4.999], [0.521, 8.047, 9.989], [8.954, 8.047, 10.506], [3.078, 4.553, 7.22], [7.723, 1.46, 4.962], [5.793, 1.279, 9.328], [7.652, 2.938, 7.527], [6.134, 10.583, 4.45], [9.314, 1.864, 9.319], [3.634, 1.069, 4.575], [10.241, 1.555, 4.077], [7.109, 9.245, 9.882], [7.816, 0.659, 2.443], [4.855, 9.95, 8.772], [9.992, 10.388, 2.7], [3.918, 8.101, 5.929], [5.283, 5.928, 6.678], [4.678, 5.535, 9.239], [7.429, 6.885, 6.281], [9.396, 10.298, 9.661], [2.669, 6.617, 10.369], [2.922, 9.488, 3.968], [10.69, 7.462, 1.352], [6.044, 7.716, 8.052], [3.643, 2.672, 2.242], [10.206, 5.811, 10.353]], "Si": [[2.738, 3.429, 1.096], [10.048, 0.651, 10.085], [4.07, 5.88, 10.72], [10.607, 4.675, 5.194], [1.817, 1.771, 9.647], [5.791, 6.535, 2.314], [10.947, 0.156, 3.716], [2.645, 8.744, 6.67], [2.395, 10.244, 2.704], [8.961, 10.953, 1.599], [4.074, 1.333, 3.049], [9.246, 2.129, 5.191], [6.339, 9.278, 8.457], [9.21, 2.728, 7.992], [10.355, 5.633, 8.743], [4.582, 0.478, 8.661], [3.252, 0.782, 6.117], [11.009, 8.786, 5.25], [9.034, 7.066, 6.524], [4.553, 4.91, 7.764], [1.693, 7.232, 9.208], [1.733, 5.222, 3.201], [6.86, 0.746, 3.692], [0.804, 7.904, 2.367], [10.37, 7.364, 10.852], [1.865, 3.455, 7.108]]}}, "run_times": ["melt and quench on the learned potential PET-MAD-S 1.6 (with VASP's single points, to correct its pressure), 6 runs (98 to 103 atoms): 4,143 to 5,818 s each on 4 vCPUs (AMD EPYC).", "r²SCAN+rVV10 relaxation in VASP, 6 runs (98 to 103 atoms): 178 to 728 s each on 16 vCPUs (AMD EPYC, Intel Xeon).", "r²SCAN response to a field in VASP, 4 runs (98 to 103 atoms): 696 to 1,088 s each on 16 vCPUs (AMD EPYC, Intel Xeon).", "r²SCAN+rVV10 force constants in VASP, 4 runs (98 to 103 atoms): 374 to 666 s each on 16 vCPUs (Intel Xeon).", "r²SCAN+rVV10 elastic constants in VASP, 6 runs (98 to 103 atoms): 578 to 1,469 s each on 16 vCPUs (AMD EPYC, Intel Xeon).", "HSE06 levels in VASP, 4 runs (98 to 103 atoms): 99 to 149 s each on 16 vCPUs (AMD EPYC).", "r²SCAN optical spectrum in VASP, 4 runs (98 to 103 atoms): 390 to 648 s each on 16 vCPUs (AMD EPYC, Intel Xeon).", "r²SCAN response to a field in VASP (again, by damped steps, as the Born charges had missed their sum rule) (98 atoms): 1,240 s on 16 vCPUs (AMD EPYC)."]}